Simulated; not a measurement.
{"material": "amorphous Ti₂₃La₆Te₇₁ oxide", "family": "optical oxide films and glasses", "design": {"base": "Te", "second": "Ti", "second_percent": 23, "third": "La", "third_percent": 6, "fourth": null, "fourth_percent": 0}, "nominal_atomic_percent": {"La": 2.02, "O": 66.33, "Te": 23.91, "Ti": 7.74}, "method": "One cell of this glass, which learned potentials quenched from the melt and DFT then relaxed. One cell's values scatter about the glass's. Springs kept the hot anions from pairing. So fast a quench leaves more disorder than a real glass has, and the composition may really crystallise or unmix. VASP then calculated the cells in r²SCAN+rVV10 at one k-point, without spin. A cell counts as relaxed if no force is over 0.15 eV/Å. A learned potential proposes how the ions follow a strain or a field, and directions in which it slides are pinned. That can leave one cell's modulus a fifth too high. The moduli are Voigt's averages, an upper bound. Neighbours are counted within 1.32 times the cation's usual distance to its three nearest anions, and their means are over the cations. The mean bond length averages each kind of bond's median. The formation energy is from the elements' crystals and molecules, whose runs had their own cutoff and k-meshes, with no correction. The electrons' responses are plain r²SCAN's. The spectrum is of independent electrons on a finer mesh, with the empty bands raised by HSE06's shift. Tauc's line is fitted where α is 30,000 to 200,000 per cm, and no gap is given where it ends well below the cells' lowest transitions. The index is at 633 nm, from ε∞ in a finite field, with that spectrum's dispersion.", "check_against_measurements": {"summary": "Against measurements on dense films and bulk glasses of oxides and oxynitrides, this method's mean error, and its root-mean-square error in a change, were: density 1% low and 5% (45 cases); Young's modulus 18% low and 21% (29 cases); index 1% high and 3% (34 cases); dielectric constant κ 3% low and 37% (76 cases); Tauc gap 13% low and 23% (31 cases, and 1 with no value). Over amorphous materials of all sorts, they were 1% high and 2% for 50 bond lengths, and 1% high and 13% for 53 coordination numbers. No formation energy or thermal conductivity was compared.", "properties": {"density": {"bar": "met", "least_change_taken_as_resolved": "12%"}, "Young's modulus": {"bar": "missed, with an error in a change of 21% (23% among films), against a bar of 11% and 64% for predicting no change", "least_change_taken_as_resolved": "26%"}, "refractive index": {"bar": "missed, with an error in a change of 4.1% among films, against a bar of 3.5% and 19% for predicting no change", "least_change_taken_as_resolved": "7%"}, "dielectric constant κ": {"bar": "missed, with an error in a change of 37% (45% among films), against a bar of 15% and 90% for predicting no change", "least_change_taken_as_resolved": "57%"}, "Tauc gap": {"bar": "missed, with an error in a change of 23%, against a bar of 9% and 39% for predicting no change", "least_change_taken_as_resolved": "26%"}, "mean bond length": {"bar": "missed, with an error in a change of 2.7% among films, against a bar of 2% and 22% for predicting no change", "least_change_taken_as_resolved": "4%"}, "mean coordination number": {"bar": "missed, with an error in a change of 13% (15% among films), against a bar of 10% and 69% for predicting no change", "least_change_taken_as_resolved": "17%"}}}, "atoms_in_the_cell": {"La": 2, "O": 67, "Te": 24, "Ti": 8}, "density_g_per_cm3": 5.215, "youngs_modulus_gpa": 49.653, "mean_coordination": 4.618, "mean_bond_length_angstrom": 2.01, "formation_energy_ev_per_atom": -1.77, "static_dielectric_constant": 22.651, "refractive_index": 2.207, "tauc_gap_ev": 3.692, "bulk_modulus_gpa": 35.059, "shear_modulus_gpa": 19.642, "electronic_dielectric_constant": 4.588, "hse06_gap_between_levels_at_gamma_ev": 3.746, "failures": [], "structure_from_the_learned_potential": {"cubic_cell_side_angstrom": 11.411, "positions_angstrom": {"La": [[7.912, 1.176, 3.491], [9.311, 7.054, 10.834]], "O": [[6.168, 3.899, 4.386], [0.089, 11.039, 0.806], [11.158, 9.736, 9.481], [1.59, 5.555, 1.302], [2.854, 5.437, 10.09], [3.099, 0.903, 4.269], [10.99, 0.437, 7.09], [8.308, 5.437, 3.599], [3.891, 3.227, 3.419], [3.804, 7.782, 6.736], [2.455, 10.042, 3.088], [2.79, 0.909, 1.261], [4.217, 6.904, 0.623], [5.188, 8.818, 9.847], [8.761, 3.956, 7.476], [10.385, 9.076, 6.483], [8.116, 2.406, 10.44], [0.287, 6.756, 10.623], [9.959, 7.713, 4.09], [5.284, 0.456, 2.303], [8.556, 11.155, 5.341], [3.942, 4.065, 0.952], [8.663, 1.432, 7.532], [10.084, 0.708, 10.221], [7.848, 4.99, 11.343], [0.831, 7.504, 6.064], [0.037, 4.946, 3.652], [6.173, 5.181, 1.88], [5.785, 6.373, 5.096], [6.633, 7.199, 11.083], [11.01, 2.709, 8.486], [1.556, 9.772, 7.392], [3.171, 2.286, 10.507], [1.347, 7.572, 3.617], [6.646, 10.004, 0.294], [4.573, 10.893, 6.283], [6.59, 8.022, 7.243], [8.037, 8.782, 9.482], [0.541, 10.484, 4.892], [0.757, 3.386, 10.808], [4.75, 0.822, 8.759], [1.795, 8.263, 0.946], [4.198, 9.621, 1.183], [11.013, 4.829, 6.465], [10.117, 4.938, 1.328], [8.009, 6.267, 8.936], [3.016, 10.561, 10.492], [5.245, 6.215, 8.913], [8.256, 3.0, 1.835], [3.749, 4.523, 5.535], [1.969, 0.867, 8.362], [6.897, 10.87, 7.649], [8.567, 0.481, 0.987], [8.622, 7.104, 1.727], [9.327, 9.516, 0.166], [8.519, 3.018, 4.97], [8.414, 9.746, 2.788], [1.39, 3.132, 5.148], [11.208, 9.575, 2.778], [6.195, 8.161, 2.354], [2.093, 3.672, 8.217], [3.769, 2.044, 6.677], [10.232, 0.52, 2.933], [4.613, 3.693, 8.644], [5.912, 0.995, 4.705], [9.818, 4.64, 9.891], [2.459, 8.048, 9.509]], "Te": [[10.008, 2.645, 6.804], [1.035, 5.067, 5.325], [8.018, 10.413, 10.476], [0.781, 11.248, 3.094], [3.64, 5.261, 8.299], [8.825, 10.932, 7.151], [5.659, 0.881, 7.046], [5.344, 8.124, 5.828], [3.621, 9.504, 9.027], [9.453, 2.06, 0.281], [7.965, 7.928, 3.288], [2.803, 8.28, 2.516], [0.402, 4.304, 9.17], [1.379, 0.173, 6.662], [11.394, 6.14, 2.112], [8.007, 4.271, 9.366], [2.379, 2.985, 0.657], [0.41, 11.299, 10.323], [7.709, 4.717, 5.236], [4.346, 0.054, 0.556], [5.274, 5.337, 0.186], [4.627, 4.974, 3.864], [4.608, 11.181, 4.079], [0.225, 8.382, 7.718]], "Ti": [[1.986, 6.9, 11.002], [8.208, 4.82, 1.72], [3.175, 2.676, 5.061], [5.655, 8.417, 0.651], [6.546, 7.467, 9.035], [9.794, 10.44, 1.772], [3.372, 2.136, 8.653], [11.355, 8.57, 4.685]]}}, "structure_relaxed_by_dft": {"cubic_cell_side_angstrom": 11.515, "positions_angstrom": {"La": [[8.024, 1.188, 3.526], [9.37, 7.091, 10.935]], "O": [[6.186, 3.957, 4.451], [0.068, 11.101, 0.791], [11.252, 9.871, 9.576], [1.577, 5.626, 1.259], [2.831, 5.502, 10.188], [3.182, 0.956, 4.311], [11.096, 0.437, 7.179], [8.367, 5.434, 3.642], [3.9, 3.305, 3.454], [3.889, 7.842, 6.868], [2.429, 10.209, 2.992], [2.881, 0.976, 1.206], [4.291, 6.93, 0.681], [5.237, 8.901, 9.95], [8.799, 3.962, 7.585], [10.48, 9.175, 6.51], [8.246, 2.456, 10.584], [0.261, 6.879, 10.727], [10.074, 7.792, 4.09], [5.273, 0.408, 2.326], [8.701, 11.368, 5.401], [4.007, 4.063, 0.914], [8.751, 1.428, 7.666], [10.18, 0.722, 10.349], [7.965, 5.034, 11.469], [0.839, 7.602, 6.116], [0.143, 4.946, 3.648], [6.255, 5.188, 1.888], [5.815, 6.423, 5.214], [6.688, 7.25, 11.2], [11.09, 2.748, 8.544], [1.553, 9.896, 7.454], [3.213, 2.313, 10.543], [1.364, 7.722, 3.644], [6.711, 10.051, 0.302], [4.604, 11.064, 6.331], [6.658, 8.064, 7.353], [8.084, 8.828, 9.598], [0.544, 10.575, 4.906], [0.776, 3.366, 10.864], [4.826, 0.91, 8.773], [1.82, 8.335, 0.96], [4.247, 9.699, 1.174], [11.029, 4.83, 6.438], [10.233, 4.971, 1.356], [8.013, 6.288, 9.068], [3.102, 10.685, 10.58], [5.235, 6.297, 9.029], [8.378, 3.027, 1.863], [3.735, 4.585, 5.576], [2.004, 0.903, 8.403], [6.965, 10.981, 7.63], [8.669, 0.474, 1.007], [8.713, 7.12, 1.748], [9.376, 9.586, 0.168], [8.531, 3.036, 5.036], [8.538, 9.779, 2.799], [1.39, 3.148, 5.243], [11.303, 9.685, 2.787], [6.303, 8.221, 2.357], [2.085, 3.705, 8.291], [3.813, 2.122, 6.71], [10.314, 0.494, 2.95], [4.605, 3.787, 8.698], [6.015, 0.914, 4.693], [9.905, 4.718, 9.943], [2.509, 8.137, 9.662]], "Te": [[10.04, 2.676, 6.905], [1.003, 5.056, 5.387], [8.065, 10.445, 10.586], [0.746, 11.359, 3.139], [3.632, 5.363, 8.426], [8.905, 11.066, 7.201], [5.728, 0.902, 7.068], [5.418, 8.167, 5.937], [3.658, 9.567, 9.151], [9.569, 2.038, 0.301], [8.073, 7.977, 3.286], [2.797, 8.42, 2.538], [0.425, 4.293, 9.26], [1.371, 0.197, 6.749], [11.508, 6.147, 2.132], [8.1, 4.299, 9.508], [2.462, 2.957, 0.615], [0.388, 11.401, 10.429], [7.753, 4.736, 5.27], [4.416, 0.017, 0.56], [5.332, 5.374, 0.233], [4.647, 5.019, 3.943], [4.633, 11.288, 4.116], [0.237, 8.493, 7.719]], "Ti": [[1.949, 6.973, 11.126], [8.291, 4.839, 1.742], [3.189, 2.718, 5.108], [5.709, 8.454, 0.671], [6.577, 7.513, 9.147], [9.891, 10.515, 1.76], [3.413, 2.196, 8.689], [11.456, 8.668, 4.701]]}}, "run_times": ["melt and quench on the learned potential PET-MAD-S 1.6 (with VASP's single points, to correct its pressure), 6 runs (98 to 101 atoms): 4,037 to 9,836 s each on 4 vCPUs (AMD EPYC, Intel Xeon).", "r²SCAN+rVV10 relaxation in VASP, 6 runs (98 to 101 atoms): 628 to 3,332 s each on 16 vCPUs (AMD EPYC, Intel Xeon).", "r²SCAN response to a field in VASP, 4 runs (98 to 101 atoms): 2,303 to 4,048 s each on 16 vCPUs (AMD EPYC).", "r²SCAN+rVV10 force constants in VASP, 4 runs (98 to 101 atoms): 679 to 1,067 s each on 16 vCPUs (AMD EPYC, Intel Xeon).", "r²SCAN+rVV10 elastic constants in VASP, 6 runs (98 to 101 atoms): 880 to 2,236 s each on 16 vCPUs (AMD EPYC, Intel Xeon).", "HSE06 levels in VASP, 4 runs (98 to 101 atoms): 191 to 399 s each on 16 vCPUs (AMD EPYC, Intel Xeon).", "r²SCAN optical spectrum in VASP, 4 runs (98 to 101 atoms): 759 to 2,117 s each on 16 vCPUs (AMD EPYC)."]}